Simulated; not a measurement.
{"formula": "K2Hg2(SO3)Cl4", "space_group": "P2_1/m", "property": "effective masses", "method": {"name": "r²SCAN without spin–orbit coupling or phonons, as the bare bands' conductivity masses, averaged over each edge's carriers at 300 K", "program": "The DFT code and BoltzTraP2 26.3.1", "known_error": "In our tests against HSE06 with spin–orbit coupling, r²SCAN's mean masses were 8% off for the electrons of 12 semiconductors and 13% off for the holes of nine, which were mostly too light."}, "notes": ["A carrier's mass is the harmonic mean over directions.", "The distance to the next band is the least at one k-point, among the states within 0.1 eV of the edge.", "Coordinates of k are in the reciprocal axes of the conventional cell.", "The remaining notes are on the crystal's structure and ground state.", "The gap in r²SCAN is typically 20 to 30% too narrow, by our tests."], "structure": {"cell": {"a": 9.612, "b": 5.997, "c": 10.253, "beta": 110.57}, "sites": [["K", "2e", 0.1014, 0.25, 0.1776], ["K", "2e", 0.628, 0.25, 0.9444], ["Hg", "2e", 0.0857, 0.25, 0.6336], ["Hg", "2e", 0.613, 0.25, 0.4723], ["O", "2e", 0.3521, 0.25, 0.9184], ["O", "4f", 0.1384, 0.0471, 0.9331], ["S", "2e", 0.1905, 0.25, 0.8823], ["Cl", "2e", 0.3382, 0.25, 0.5325], ["Cl", "2e", 0.4793, 0.25, 0.2311], ["Cl", "2e", 0.7769, 0.25, 0.7085], ["Cl", "2e", 0.9185, 0.25, 0.391]], "relaxed_in": "r²SCAN", "starting_structure": "a calculated one from the Materials Project"}, "values": {"electron_mass_mₑ": 1.1, "electron_masses_by_direction_mₑ": {"at 6° from c": 0.79, "along b": 1.0, "at 6° from the normal to the bc plane": 2.1}, "electron_density_of_states_mass_mₑ": 1.1, "effective_density_of_conduction_states_at_300_K_per_cm3": 3e+19, "conduction_bottom_at": "zone-boundary point k = (0, 0, 0.5)", "distance_to_the_next_conduction_band_eV": 0.46, "hole_mass_mₑ": 1.5, "hole_masses_by_direction_mₑ": {"along b": 0.86, "at 8° from c": 1.7, "at 8° from the normal to the bc plane": 5.1}, "hole_density_of_states_mass_mₑ": 2.8, "effective_density_of_valence_states_at_300_K_per_cm3": 1.2e+20, "valence_top_at": "zone-boundary point k = (0.5, 0.5, −0.5)", "distance_to_the_next_valence_band_eV": 0.0}, "ground_state": {"method": "r²SCAN", "program": "dft", "energy_above_hull_meV_per_atom": 36, "magnetic_order": "none"}, "notes_on_the_results": {"notes": ["Two bands meet at the valence top."]}, "run_times": {"this_property": ["r²SCAN single point with band energies, 5 runs (24 atoms, 16 k-points): from 18 s (bands at 33 k-points) to 59 s (bands at 320 k-points) on 16 vCPUs (AMD EPYC), summing to 3.7 min.", "r²SCAN single point with band energies (24 atoms, 16 k-points, bands at 1 k-point): 17 s on 4 vCPUs (AMD EPYC).", "BoltzTraP2, band interpolation and Boltzmann transport (24 atoms, 5 bands, 485 irreducible k-points): 5 s on 4 vCPUs (Intel Xeon).", "Together these used 60 vCPU-minutes."]}}